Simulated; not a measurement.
{"formula": "Sr2Ag2SeSF2", "space_group": "P4mm", "property": "piezoelectric response", "method": {"name": "r²SCAN, from the Berry phases and stresses of strained cells, the Born charges and the vibrations at Γ, at 0 K", "program": "dft", "known_error": "In our tests of r²SCAN on three crystals like wurtzite, d₃₃ was 2 to 20% from the measured one, and a soft crystal's coefficients, or those whose electrons' and atoms' parts largely cancel, can be much further off."}, "notes": ["The coefficients are the independent ones of one domain, in Voigt's notation, with x along a and y in the plane of a and b. e is for a held strain, and d for a free crystal. Both change sign in the inverted crystal.", "The remaining notes are on the crystal's structure and ground state.", "r²SCAN puts Cu's and Ag's filled d levels too high, so such a compound's gap is typically 0.6 to 1.1 eV too narrow, and can close."], "caution": "Some of these results are doubtful; see the notes after them.", "structure": {"cell": {"a": 4.113, "c": 9.226}, "sites": [["Ag", "2c", 0.5, 0, 0], ["Sr", "1a", 0, 0, 0.3355], ["Sr", "1b", 0.5, 0.5, 0.6381], ["Se", "1a", 0, 0, 0.7975], ["S", "1b", 0.5, 0.5, 0.1881], ["F", "2c", 0.5, 0, 0.4876]], "relaxed_in": "r²SCAN", "starting_structure": "a calculated one from the Open Quantum Materials Database"}, "values": {"largest_longitudinal_e_C_per_m2": 0.09, "largest_longitudinal_d_pC_per_N": 1.2, "largest_shear_d_pC_per_N": 2.8, "size_of_hydrostatic_d_pC_per_N": 0.5, "largest_longitudinal_g_mV_m_per_N": 7.8, "largest_thickness_coupling_k2_percent": 0.1, "largest_shear_thickness_coupling_k2_percent": 0.1, "largest_clamped_film_e31f_C_per_m2": 0.08, "largest_harvesting_figure_GPa": 0.05, "e_C_per_m2": {"e15": 0.09, "e31": 0.04, "e33": 0.01}, "d_pC_per_N": {"d15": 2.8, "d31": 0.4, "d33": -0.2}, "elastic_constants_GPa": {"C11": 116, "C12": 35.7, "C13": 45.6, "C33": 77.9, "C44": 33.0, "C66": 27.9}}, "ground_state": {"method": "r²SCAN", "program": "dft", "energy_above_hull_meV_per_atom": 1, "magnetic_order": "none"}, "notes_on_the_results": {"notes": ["The longitudinal e is largest in size along any direction 53° from c, at +0.09 C/m². Of that, +0.01 comes from the electrons with the atoms held, and +0.08 from the atoms' shifts, to which the vibration at 221 cm⁻¹ (61% S, 16% Se and 14% Sr, by kinetic energy) gives +0.16.", "A plate's most nearly longitudinal thickness vibration has a coupling k² of up to 0.1%, with the plate's normal along (x, y, z) = (0.53, 0.53, 0.66). Along it, the static permittivity with the cell held is 16.4, and the stiffness against stretching is 103 GPa. A shear thickness vibration's k² is up to 0.1%, with the normal along any direction normal to c. Its motion is along (x, y, z) = (0.00, 0.00, 1.00) if the normal lies along x, with an e of 0.09 C/m² in size and a stiffness at zero field of 33.0 GPa. The static permittivity along that normal is 19.9.", "In a film that its substrate holds in the plane, the transverse coefficient e₃₁,f, which is the charge on its faces for a stretch in the plane, is up to 0.08 C/m² in size, with the film's normal along any direction 52° from c. With that normal, e₃₁,f is −0.08 C/m² for a stretch along (x, y, z) = (−0.61, 0.00, 0.79) if the normal lies between x and z, against −0.01 for one across that. Of the −0.08, +0.01 comes from the electrons with the atoms held, and −0.09 from the atoms' shifts, to which the vibration at 161 cm⁻¹ (65% S, 14% Ag and 13% Se, by kinetic energy) gives −0.15. The harvesting figure e₃₁,f²/ε is under 0.1 GPa.", "In size, the largest longitudinal d is 1.2 pC/N, along any direction 56° from c. The largest voltage coefficient g of a plate with electrodes on its faces, which is d over the free crystal's permittivity, both along its normal, is 7.8 mV m/N, along any direction 52° from c. The largest shear coefficient of any cut is 2.8 pC/N in size, with the field along any direction normal to c, and the shear in a plane that contains the field. The hydrostatic coefficient, which is the polarisation that an equal pressure on all sides gives, is 0.5 pC/N in size. For a field along the polar axis, in whichever sense gives the larger result, the least of the three principal strain coefficients is −0.2 pC/N. That is no further from zero than its error of 0.8 pC/N, so its sign isn't settled.", "No total e here reaches 0.1 C/m², and two programs' values can differ by 0.02 C/m², so e and the figures that follow from it are rough."]}, "run_times": {"this_property": ["r²SCAN DFPT Γ-point phonons, permittivity and Born charges with their ground state (8 atoms, 100 k-points, further k-points of its own for the field's response): 41 s on 16 vCPUs (AMD EPYC).", "r²SCAN single point with Berry-phase polarisation, 5 runs (8 atoms, 256 k-points): 16 to 26 s each on 4 vCPUs (AMD EPYC), summing to 1.8 min.", "Together these used 18 vCPU-minutes."]}}